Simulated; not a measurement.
{"series": "Core levels of the products of the adsorption of GaEt3 on Si(100)", "what_changes": "how the surface is ended", "about": "These values are gathered from the members' own records, and the series may have further members that aren't given here. A pair of members is compared in the methods that have both. The methods disagree on it if two put it in opposite orders, each by more than any stated margin, and it's otherwise too close to tell if one is within that margin. Signs are counted likewise. A percentage is null where the mean size is within the margin. Agreement between methods doesn't show that they're right.", "quantities": [{"quantity": "Ga 2p3/2 binding energy from the clean face's vacuum level, in eV", "methods_and_checks": ["Plane-wave PAW DFT in VASP 6.6.1, as the difference of total energies with and without a core hole, corrected on a surface for the hole's periodic images. Each functional takes the same structure, which r²SCAN+rVV10 in our DFT code relaxed, mostly from a learned potential's proposal. Each element's binding energies are tied to one measured line, so the functionals' agreement on their size shows little, and it's their changes between members that test them. The runs have a frozen core, and on our test molecules r²SCAN's 2p shifts of Al, Si, P and S were on average 6 to 7% larger than all-electron PySCF's, by up to 0.6 eV, and some metals' were off by as large a share or more. A small shift whose initial- and final-state parts nearly cancel can be off by a larger one. A member with unlike atoms of an element gives the sort that its note names. Unless the quantity names an element, that atom can be of another element from one member to the next, as the one that binds comes first. Outside metals each face has its own zero, its vacuum level, so a change of binding energy between faces includes that of their potentials, and spectra wouldn't show it as it stands. Members can differ in their site and coverage, and their own records have the known errors."], "members": [{"member": "bare Si(100), with buckled dimers (p(2×2))", "note": "2p3/2 of Ga in C4H10Ga, bonded to 2 C, and to Si of the surface; its sort is unchecked against measurements", "r²SCAN": 1121.85, "HSE06": 1121.87, "PBEsol": 1121.7}, {"member": "Si(100)-(2×1), with one Cl on each dimer atom", "note": "2p3/2 of Ga in C4H10Ga, bonded to 2 C, and to Cl of the surface; its sort is unchecked against measurements", "r²SCAN": 1122.62, "HSE06": 1122.68, "PBEsol": 1122.44}, {"member": "Si(100)-(2×1), with one F on each dimer atom", "note": "2p3/2 of Ga in C4H10Ga, bonded to 2 C, and to F of the surface; its sort is unchecked against measurements", "r²SCAN": 1123.58, "HSE06": 1123.65, "PBEsol": 1123.36}], "agreement": {"margin": 0.1, "all methods": {"on_each_member's_sign": {"agree": 3, "disagree": 0}, "on_each_pair's_order": {"agree": 3, "disagree": 0}}, "HSE06 against r²SCAN": {"on_each_member's_sign": {"agree": 3, "disagree": 0}, "on_each_pair's_order": {"agree": 3, "disagree": 0}, "mean_difference": 0.05, "mean_absolute_difference_as_percent_of_the_mean_size": 0.0, "mean_absolute_difference_in_changes_between_members_as_percent_of_their_mean_size": 2.9}, "PBEsol against r²SCAN": {"on_each_member's_sign": {"agree": 3, "disagree": 0}, "on_each_pair's_order": {"agree": 3, "disagree": 0}, "mean_difference": -0.183, "mean_absolute_difference_as_percent_of_the_mean_size": 0.0, "mean_absolute_difference_in_changes_between_members_as_percent_of_their_mean_size": 4.0}}}, {"quantity": "shift from free GaEt3's Ga bonded to 3 C, in eV", "methods_and_checks": ["Plane-wave PAW DFT in VASP 6.6.1, as the difference of total energies with and without a core hole, corrected on a surface for the hole's periodic images. Each functional takes the same structure, which r²SCAN+rVV10 in our DFT code relaxed, mostly from a learned potential's proposal. Each element's binding energies are tied to one measured line, so the functionals' agreement on their size shows little, and it's their changes between members that test them. The runs have a frozen core, and on our test molecules r²SCAN's 2p shifts of Al, Si, P and S were on average 6 to 7% larger than all-electron PySCF's, by up to 0.6 eV, and some metals' were off by as large a share or more. A small shift whose initial- and final-state parts nearly cancel can be off by a larger one. A member with unlike atoms of an element gives the sort that its note names. Unless the quantity names an element, that atom can be of another element from one member to the next, as the one that binds comes first. Outside metals each face has its own zero, its vacuum level, so a change of binding energy between faces includes that of their potentials, and spectra wouldn't show it as it stands. Members can differ in their site and coverage, and their own records have the known errors."], "members": [{"member": "bare Si(100), with buckled dimers (p(2×2))", "note": "2p3/2 of Ga in C4H10Ga, bonded to 2 C, and to Si of the surface; counted from free GaEt3's Ga bonded to 3 C; its sort is unchecked against measurements", "r²SCAN": -0.91, "HSE06": -0.89, "PBEsol": -0.97}, {"member": "Si(100)-(2×1), with one Cl on each dimer atom", "note": "2p3/2 of Ga in C4H10Ga, bonded to 2 C, and to Cl of the surface; counted from free GaEt3's Ga bonded to 3 C; its sort is unchecked against measurements", "r²SCAN": -0.14, "HSE06": -0.09, "PBEsol": -0.22}, {"member": "Si(100)-(2×1), with one F on each dimer atom", "note": "2p3/2 of Ga in C4H10Ga, bonded to 2 C, and to F of the surface; counted from free GaEt3's Ga bonded to 3 C; its sort is unchecked against measurements", "r²SCAN": 0.82, "HSE06": 0.88, "PBEsol": 0.69}], "agreement": {"margin": 0.1, "all methods": {"on_each_member's_sign": {"agree": 2, "disagree": 0, "too_close_to_tell": 1}, "on_each_pair's_order": {"agree": 3, "disagree": 0}}, "HSE06 against r²SCAN": {"on_each_member's_sign": {"agree": 2, "disagree": 0, "too_close_to_tell": 1}, "on_each_pair's_order": {"agree": 3, "disagree": 0}, "mean_difference": 0.0433, "mean_absolute_difference_as_percent_of_the_mean_size": 7.0, "mean_absolute_difference_in_changes_between_members_as_percent_of_their_mean_size": 2.3}, "PBEsol against r²SCAN": {"on_each_member's_sign": {"agree": 3, "disagree": 0}, "on_each_pair's_order": {"agree": 3, "disagree": 0}, "mean_difference": -0.09, "mean_absolute_difference_as_percent_of_the_mean_size": 14.4, "mean_absolute_difference_in_changes_between_members_as_percent_of_their_mean_size": 4.0}}}, {"quantity": "C 1s binding energy from the clean face's vacuum level, in eV", "methods_and_checks": ["Plane-wave PAW DFT in VASP 6.6.1, as the difference of total energies with and without a core hole, corrected on a surface for the hole's periodic images. Each functional takes the same structure, which r²SCAN+rVV10 in our DFT code relaxed, mostly from a learned potential's proposal. Each element's binding energies are tied to one measured line, so the functionals' agreement on their size shows little, and it's their changes between members that test them. The runs have a frozen core, and on our test molecules r²SCAN's 2p shifts of Al, Si, P and S were on average 6 to 7% larger than all-electron PySCF's, by up to 0.6 eV, and some metals' were off by as large a share or more. A small shift whose initial- and final-state parts nearly cancel can be off by a larger one. A member with unlike atoms of an element gives the sort that its note names. Unless the quantity names an element, that atom can be of another element from one member to the next, as the one that binds comes first. Outside metals each face has its own zero, its vacuum level, so a change of binding energy between faces includes that of their potentials, and spectra wouldn't show it as it stands. Members can differ in their site and coverage, and their own records have the known errors."], "members": [{"member": "bare Si(100), with buckled dimers (p(2×2))", "note": "1s of C in C2H5, bonded to 2 H and C, and to Si of the surface; its sort is unchecked against measurements", "r²SCAN": 289.21, "HSE06": 289.23, "PBEsol": 289.22}, {"member": "Si(100)-(2×1), with one Cl on each dimer atom", "note": "1s of C in C2H5, bonded to 2 H and C, and to Si of the surface; its sort is unchecked against measurements", "r²SCAN": 289.18, "HSE06": 289.24, "PBEsol": 289.21}, {"member": "Si(100)-(2×1), with one F on each dimer atom", "note": "1s of C in C2H5, bonded to 2 H and C, and to Si of the surface; its sort is unchecked against measurements", "r²SCAN": 290.05, "HSE06": 290.13, "PBEsol": 290.08}], "agreement": {"margin": 0.1, "all methods": {"on_each_member's_sign": {"agree": 3, "disagree": 0}, "on_each_pair's_order": {"agree": 2, "disagree": 0, "too_close_to_tell": 1}}, "HSE06 against r²SCAN": {"on_each_member's_sign": {"agree": 3, "disagree": 0}, "on_each_pair's_order": {"agree": 2, "disagree": 0, "too_close_to_tell": 1}, "mean_difference": 0.0533, "mean_absolute_difference_as_percent_of_the_mean_size": 0.0, "mean_absolute_difference_in_changes_between_members_as_percent_of_their_mean_size": 6.9}, "PBEsol against r²SCAN": {"on_each_member's_sign": {"agree": 3, "disagree": 0}, "on_each_pair's_order": {"agree": 2, "disagree": 0, "too_close_to_tell": 1}, "mean_difference": 0.0233, "mean_absolute_difference_as_percent_of_the_mean_size": 0.0, "mean_absolute_difference_in_changes_between_members_as_percent_of_their_mean_size": 2.3}}}, {"quantity": "shift from free GaEt3's C bonded to 2 H, C and Ga, in eV", "methods_and_checks": ["Plane-wave PAW DFT in VASP 6.6.1, as the difference of total energies with and without a core hole, corrected on a surface for the hole's periodic images. Each functional takes the same structure, which r²SCAN+rVV10 in our DFT code relaxed, mostly from a learned potential's proposal. Each element's binding energies are tied to one measured line, so the functionals' agreement on their size shows little, and it's their changes between members that test them. The runs have a frozen core, and on our test molecules r²SCAN's 2p shifts of Al, Si, P and S were on average 6 to 7% larger than all-electron PySCF's, by up to 0.6 eV, and some metals' were off by as large a share or more. A small shift whose initial- and final-state parts nearly cancel can be off by a larger one. A member with unlike atoms of an element gives the sort that its note names. Unless the quantity names an element, that atom can be of another element from one member to the next, as the one that binds comes first. Outside metals each face has its own zero, its vacuum level, so a change of binding energy between faces includes that of their potentials, and spectra wouldn't show it as it stands. Members can differ in their site and coverage, and their own records have the known errors."], "members": [{"member": "bare Si(100), with buckled dimers (p(2×2))", "note": "1s of C in C2H5, bonded to 2 H and C, and to Si of the surface; counted from free GaEt3's C bonded to 2 H, C and Ga; its sort is unchecked against measurements", "r²SCAN": -0.27, "HSE06": -0.29, "PBEsol": -0.39}, {"member": "Si(100)-(2×1), with one Cl on each dimer atom", "note": "1s of C in C2H5, bonded to 2 H and C, and to Si of the surface; counted from free GaEt3's C bonded to 2 H, C and Ga; its sort is unchecked against measurements", "r²SCAN": -0.3, "HSE06": -0.28, "PBEsol": -0.4}, {"member": "Si(100)-(2×1), with one F on each dimer atom", "note": "1s of C in C2H5, bonded to 2 H and C, and to Si of the surface; counted from free GaEt3's C bonded to 2 H, C and Ga; its sort is unchecked against measurements", "r²SCAN": 0.56, "HSE06": 0.62, "PBEsol": 0.47}], "agreement": {"margin": 0.1, "all methods": {"on_each_member's_sign": {"agree": 3, "disagree": 0}, "on_each_pair's_order": {"agree": 2, "disagree": 0, "too_close_to_tell": 1}}, "HSE06 against r²SCAN": {"on_each_member's_sign": {"agree": 3, "disagree": 0}, "on_each_pair's_order": {"agree": 2, "disagree": 0, "too_close_to_tell": 1}, "mean_difference": 0.02, "mean_absolute_difference_as_percent_of_the_mean_size": 8.8, "mean_absolute_difference_in_changes_between_members_as_percent_of_their_mean_size": 9.3}, "PBEsol against r²SCAN": {"on_each_member's_sign": {"agree": 3, "disagree": 0}, "on_each_pair's_order": {"agree": 2, "disagree": 0, "too_close_to_tell": 1}, "mean_difference": -0.103, "mean_absolute_difference_as_percent_of_the_mean_size": 27.4, "mean_absolute_difference_in_changes_between_members_as_percent_of_their_mean_size": 3.5}}}, {"quantity": "shift from free GaEt3's C bonded to 3 H and C, in eV", "methods_and_checks": ["Plane-wave PAW DFT in VASP 6.6.1, as the difference of total energies with and without a core hole, corrected on a surface for the hole's periodic images. Each functional takes the same structure, which r²SCAN+rVV10 in our DFT code relaxed, mostly from a learned potential's proposal. Each element's binding energies are tied to one measured line, so the functionals' agreement on their size shows little, and it's their changes between members that test them. The runs have a frozen core, and on our test molecules r²SCAN's 2p shifts of Al, Si, P and S were on average 6 to 7% larger than all-electron PySCF's, by up to 0.6 eV, and some metals' were off by as large a share or more. A small shift whose initial- and final-state parts nearly cancel can be off by a larger one. A member with unlike atoms of an element gives the sort that its note names. Unless the quantity names an element, that atom can be of another element from one member to the next, as the one that binds comes first. Outside metals each face has its own zero, its vacuum level, so a change of binding energy between faces includes that of their potentials, and spectra wouldn't show it as it stands. Members can differ in their site and coverage, and their own records have the known errors."], "members": [{"member": "bare Si(100), with buckled dimers (p(2×2))", "note": "1s of C in C2H5, bonded to 3 H and C; counted from free GaEt3's C bonded to 3 H and C; its sort is unchecked against measurements", "r²SCAN": -0.54, "HSE06": -0.55, "PBEsol": -0.66}, {"member": "Si(100)-(2×1), with one Cl on each dimer atom", "note": "1s of C in C2H5, bonded to 3 H and C; counted from free GaEt3's C bonded to 3 H and C; its sort is unchecked against measurements", "r²SCAN": -0.7, "HSE06": -0.69, "PBEsol": -0.79}, {"member": "Si(100)-(2×1), with one F on each dimer atom", "note": "1s of C in C2H5, bonded to 3 H and C; counted from free GaEt3's C bonded to 3 H and C; its sort is unchecked against measurements", "r²SCAN": 0.2, "HSE06": 0.23, "PBEsol": 0.13}], "agreement": {"margin": 0.1, "all methods": {"on_each_member's_sign": {"agree": 3, "disagree": 0}, "on_each_pair's_order": {"agree": 3, "disagree": 0}}, "HSE06 against r²SCAN": {"on_each_member's_sign": {"agree": 3, "disagree": 0}, "on_each_pair's_order": {"agree": 3, "disagree": 0}, "mean_difference": 0.01, "mean_absolute_difference_as_percent_of_the_mean_size": 3.5, "mean_absolute_difference_in_changes_between_members_as_percent_of_their_mean_size": 4.4}, "PBEsol against r²SCAN": {"on_each_member's_sign": {"agree": 3, "disagree": 0}, "on_each_pair's_order": {"agree": 3, "disagree": 0}, "mean_difference": -0.0933, "mean_absolute_difference_as_percent_of_the_mean_size": 19.4, "mean_absolute_difference_in_changes_between_members_as_percent_of_their_mean_size": 5.6}}}, {"quantity": "shift from the substrate's own line, of a surface atom that the species has changed, in eV", "methods_and_checks": ["Plane-wave PAW DFT in VASP 6.6.1, as the difference of total energies with and without a core hole, corrected on a surface for the hole's periodic images. Each functional takes the same structure, which r²SCAN+rVV10 in our DFT code relaxed, mostly from a learned potential's proposal. Each element's binding energies are tied to one measured line, so the functionals' agreement on their size shows little, and it's their changes between members that test them. The runs have a frozen core, and on our test molecules r²SCAN's 2p shifts of Al, Si, P and S were on average 6 to 7% larger than all-electron PySCF's, by up to 0.6 eV, and some metals' were off by as large a share or more. A small shift whose initial- and final-state parts nearly cancel can be off by a larger one. A member with unlike atoms of an element gives the sort that its note names. Unless the quantity names an element, that atom can be of another element from one member to the next, as the one that binds comes first. Outside metals each face has its own zero, its vacuum level, so a change of binding energy between faces includes that of their potentials, and spectra wouldn't show it as it stands. Members can differ in their site and coverage, and their own records have the known errors."], "members": [{"member": "bare Si(100), with buckled dimers (p(2×2))", "note": "2p3/2 of surface Si bonded to 3 Si, and to C of the species; its sort is unchecked against measurements", "r²SCAN": 0.36, "HSE06": 0.38, "PBEsol": 0.31}, {"member": "Si(100)-(2×1), with one Cl on each dimer atom", "note": "2p3/2 of surface Si bonded to 3 Si, and to C of the species; its sort is unchecked against measurements", "r²SCAN": 0.02, "HSE06": 0.01, "PBEsol": 0.0}, {"member": "Si(100)-(2×1), with one F on each dimer atom", "note": "2p3/2 of surface Si bonded to 3 Si, and to C of the species; its sort is unchecked against measurements", "r²SCAN": 0.1, "HSE06": 0.09, "PBEsol": 0.08}], "agreement": {"margin": 0.1, "all methods": {"on_each_member's_sign": {"agree": 1, "disagree": 0, "too_close_to_tell": 2}, "on_each_pair's_order": {"agree": 2, "disagree": 0, "too_close_to_tell": 1}}, "HSE06 against r²SCAN": {"on_each_member's_sign": {"agree": 1, "disagree": 0, "too_close_to_tell": 2}, "on_each_pair's_order": {"agree": 2, "disagree": 0, "too_close_to_tell": 1}, "mean_difference": 0.0, "mean_absolute_difference_as_percent_of_the_mean_size": 8.3, "mean_absolute_difference_in_changes_between_members_as_percent_of_their_mean_size": 8.8}, "PBEsol against r²SCAN": {"on_each_member's_sign": {"agree": 1, "disagree": 0, "too_close_to_tell": 2}, "on_each_pair's_order": {"agree": 2, "disagree": 0, "too_close_to_tell": 1}, "mean_difference": -0.03, "mean_absolute_difference_as_percent_of_the_mean_size": 18.8, "mean_absolute_difference_in_changes_between_members_as_percent_of_their_mean_size": 8.8}}}]}